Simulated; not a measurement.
{"formula": "Y6Cu2S", "space_group": "P2_1/c", "property": "plasma frequency and Fermi velocity", "method": {"name": "r²SCAN", "program": "The DFT code and BoltzTraP2 26.3.1", "known_error": "In our tests on 28 metals, its plasma frequencies missed the measured ones by 13% in the median and were mostly too high, most of all in the magnets Fe and FeSn, at 1.7 and 2.6 times the measured."}, "notes": ["BoltzTraP2 interpolated the bands from 6786 irreducible k-points. The sums over the Fermi surface are at 300 K, without spin–orbit coupling. The plasma frequency is Drude's, unscreened. All electrons are taken to have one mean free path λ, which isn't calculated. Correlations that make electrons heavier are left out.", "These are the figures of the magnetic order that is given, and can change much with that order."], "caution": "The crystal's structure or ground state is in some doubt; see the notes after the results.", "values": {"plasma_frequency_eV": 1.28, "rms_fermi_velocity_1e5_m_per_s": 1.38, "resistivity_times_mean_free_path_1e-16_ohm_m2": 45.0, "lowest_plasma_frequency_eV": 1.19, "highest_plasma_frequency_eV": 1.33, "resistivity_times_mean_free_path_along_best_axis_1e-16_ohm_m2": 40.9, "resistivity_times_mean_free_path_along_worst_axis_1e-16_ohm_m2": 51.7, "spin_polarisation_of_current_percent": -15}, "structure": {"cell": {"a": 6.501, "b": 7.203, "c": 11.751, "beta": 121.24}, "sites": [["Y", "4e", 0.1029, 0.04, 0.2544], ["Y", "4e", 0.2425, 0.6719, 0.0693], ["Y", "4e", 0.4022, 0.1933, 0.0697], ["Cu", "4e", 0.3219, 0.109, 0.7621], ["S", "2a", 0, 0, 0]], "relaxed_in": "r²SCAN", "starting_structure": "a calculated one from the Alexandria database"}, "ground_state": {"method": "r²SCAN", "program": "dft", "energy_above_hull_meV_per_atom": 31, "magnetic_order": "ferromagnetic", "kind_of_order_is_decided_in_this_method": false}, "notes_on_the_results": {"notes": ["The plasma frequency is 1.33 eV normal to the ab plane, 1.32 along b and 1.19 along a, with a root mean square of 1.28.", "The resistivity times λ is 40.9 × 10⁻¹⁶ Ω m² at 3° from the normal to the ab plane, 43.8 along b and 51.7 at 3° from a, with a harmonic mean of 45.0.", "The mean plasma frequency is 0.84 eV for the majority spin and 0.97 eV for the minority spin, which add in squares. In these sums the two spins have 0.44 and 0.42 states per eV and atom, with root-mean-square velocities of 1.26 and 1.49 × 10⁵ m/s. With one relaxation time, the current's spin polarisation is 15%, in favour of the minority spin.", "The remaining notes are on the crystal's structure and ground state.", "The magnetic order is undecided, since a rougher run with opposed spins, which are slight within the atomic spheres, ended near or below parallel spins and wasn't followed up. DFT often gives a metal weak moments that the real one lacks, so this one's may not be real."]}, "run_times": {"this_property": ["r²SCAN single point with band energies, 32 runs (18 atoms, 200 k-points, spin-polarised): from 2.5 min (bands at 53 k-points) to 5.2 min (bands at 453 k-points) on 16 vCPUs (Intel Xeon), summing to 2.3 h.", "BoltzTraP2, band interpolation and Boltzmann transport, 5 runs (18 atoms): from 3 s (21 bands, 53 irreducible k-points) to 43 s (22 bands, 2,413 irreducible k-points) on 4 vCPUs (AMD EPYC), summing to 63 s.", "BoltzTraP2, band interpolation and Boltzmann transport (18 atoms, 22 bands, 6,786 irreducible k-points): 2.7 min on 32 vCPUs (AMD EPYC).", "Together these used 38 vCPU-hours."]}}